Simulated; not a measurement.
{"formula": "La2RuOsP2O2", "space_group": "P-4m2", "property": "electric field gradients and quadrupole couplings", "method": {"name": "r²SCAN", "program": "dft", "known_error": "These runs use's own PAW data, which differ from the ground state's."}, "notes": ["The gradients are for atoms at rest. Vzz is the tensor's principal value of largest size. A coupling is the size of eQVzz/h, for the isotope's tabulated quadrupole moment Q (Stone, IAEA, INDC(NDS)-0833, 2021). A site's number counts its element's sites in the structure's order.", "Spin–orbit coupling is left out, which can move the gradients at and beside Os. In our tests it moved some heavy elements' by next to nothing, and Bi's in Bi₂Se₃ by over half.", "We haven't compared a gradient at Os with measurement, so the known error doesn't cover it."], "values": {"sites": {"La": {"Vzz_1e21_V_per_m2": 1.51, "asymmetry": 0.31, "isotope": "139La", "quadrupole_coupling_size_MHz": 7.53, "highest_NQR_line_MHz": 1.6}, "Ru": {"Vzz_1e21_V_per_m2": 5.92, "asymmetry": 0.0, "isotope": "101Ru", "quadrupole_coupling_size_MHz": 65.9, "highest_NQR_line_MHz": 19.8}, "Os": {"Vzz_1e21_V_per_m2": 22.6, "asymmetry": 0.0, "Vzz_axis": "along c", "isotope": "189Os", "quadrupole_coupling_size_MHz": 469, "highest_NQR_line_MHz": 234}, "P": {"Vzz_1e21_V_per_m2": -3.09, "asymmetry": 0.05}, "O1": {"Vzz_1e21_V_per_m2": 0.73, "asymmetry": 0.0, "isotope": "17O", "quadrupole_coupling_size_MHz": 0.45, "highest_NQR_line_MHz": 0.135}, "O2": {"Vzz_1e21_V_per_m2": 0.7, "asymmetry": 0.0, "isotope": "17O", "quadrupole_coupling_size_MHz": 0.431, "highest_NQR_line_MHz": 0.129}}}, "structure": {"cell": {"a": 4.05, "c": 8.517}, "sites": [["La", "2g", 0, 0.5, 0.3555], ["Ru", "1a", 0, 0, 0], ["Os", "1b", 0.5, 0.5, 0], ["P", "2g", 0, 0.5, 0.864], ["O", "1c", 0.5, 0.5, 0.5], ["O", "1d", 0, 0, 0.5]], "relaxed_in": "r²SCAN", "starting_structure": "a calculated one from the Open Quantum Materials Database"}, "ground_state": {"method": "r²SCAN", "program": "dft", "energy_above_hull_meV_per_atom": 0, "magnetic_order": "none"}, "notes_on_the_results": {"notes": ["By Löwdin's projections in the DFT code, Os's d orbitals hold 7.23 electrons, and dxy + dx²−y² − (dxz + dyz)/2 − dz² is −0.29, with z along the axis of Vzz. These counts move charge from anions to cations, so they compare only between sites with like neighbours, and to about 0.03 electron. A positive imbalance makes Vzz more positive, but uneven p orbitals, which aren't counted, often outweigh it.", "At La, Ru, P, O1 and O2, a coarser mesh of k-points may change the gradient by up to a quarter, or by 0.04 × 10²¹ V/m² where it is small."]}, "run_times": {"this_property": ["r²SCAN single point with electric field gradients (8 atoms, 2,744 k-points): 1.7 min on 4 vCPUs (Intel Xeon).", "r²SCAN single point with electric field gradients on a coarser k-mesh as a check (8 atoms, 1,280 k-points): 61 s on 4 vCPUs (Intel Xeon).", "r²SCAN single point (8 atoms, 576 k-points): 40 s on 4 vCPUs (Intel Xeon).", "Together these used 14 vCPU-minutes."]}}